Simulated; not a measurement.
{"formula": "CaPd2Al2", "space_group": "I4/mmm", "property": "relaxed structure and formation energy", "method": {"name": "r²SCAN", "program": "dft", "known_error": "On alloys and other crystals with few anions or none in our tests, it missed measured formation enthalpies by 0.05 eV per atom and volumes by 1.5% on average. Its competing phases and elements may have used any of our builds. Put on one zero, their energies agreed within 0.13 meV per atom in nine of ten, but about one magnetic run in fifty ended in another state."}, "notes": ["A learned potential took the relaxation's first steps, and DFT finished it. No distortion of lower symmetry was looked for, except any that an order of spins or orbitals brings, so the crystal may be unstable against one.", "The hull is built from a list of measured and predicted phases of these elements, in the same method. Most of those were relaxed by a learned potential and then loosely by DFT, which in a few left the potential's cell as it was.", "In our tests the cohesive energies of 22 transition metals missed by 0.4 eV per atom on average, and a compound carries its elements' errors in proportion.", "The states at the Fermi level are averaged over about 0.1 eV.", "A label such as Pd1 counts that element's sites, in the structure's order.", "The formation energy is relative to fcc Ca, fcc Pd (ferromagnetic in r²SCAN, unlike the real metal; the moments lower that metal by about 10 meV per Pd atom) and fcc Al."], "values": {"formation_energy_eV_per_atom": -0.786, "energy_above_hull_meV_per_atom": 47, "cohesive_energy_eV_per_atom": 4.28, "band_gap_eV": 0.0, "states_at_fermi_level_per_eV_per_atom": 0.48, "unenhanced_sommerfeld_coefficient_mJ_per_K2_per_mol_of_atoms": 1.14, "density_g_per_cm3": 5.39, "volume_Å3_per_atom": 18.91, "magnetic_order": "none", "dimensions_of_bonding": 3, "is_polar": false, "nearest_neighbours_Å": {"Pd–Al": 2.47, "Ca–Pd": 3.25}, "neighbours": {"Ca": "8 Pd (4 at 3.25 and 4 at 3.32 Å) and 8 Al (4 at 3.28 and 4 at 3.38 Å)", "Pd1": "4 Al at 2.49 Å, 4 Pd at 3.03 Å and 4 Ca at 3.32 Å [distorted cuboctahedron]", "Pd2": "5 Al (1 at 2.47 and 4 at 2.57 Å), 1 Pd at 2.86 Å and 4 Ca at 3.25 Å", "Al1": "4 Pd at 2.57 Å, 4 Al at 3.03 Å and 4 Ca at 3.38 Å", "Al2": "5 Pd (1 at 2.47 and 4 at 2.49 Å) and 4 Ca at 3.28 Å"}, "lowest_mixture_of_other_formulas": [{"formula": "CaPd2Al3", "space_group": "P6/mmm", "share_of_atoms": 0.4, "formation_energy_eV_per_atom": -0.808}, {"formula": "Ca2Pd2Al", "space_group": "C2/c", "share_of_atoms": 0.333, "formation_energy_eV_per_atom": -0.787, "structure_is_from": "the Materials Project"}, {"formula": "PdAl", "space_group": "P2_13", "share_of_atoms": 0.267, "formation_energy_eV_per_atom": -0.926, "structure_is_from": "the Materials Project"}], "energy_above_that_mixture_meV_per_atom": 47}, "structure": {"cell": {"a": 4.28, "c": 20.642}, "sites": [["Ca", "4e", 0, 0, 0.1269], ["Pd", "4d", 0, 0.5, 0.25], ["Pd", "4e", 0, 0, 0.4308], ["Al", "4c", 0, 0.5, 0], ["Al", "4e", 0, 0, 0.3113]], "relaxed_in": "r²SCAN", "before_relaxation": {"source": "a calculated one from the Alexandria database", "space_group": "I4/mmm", "cell": {"a": 4.308, "c": 20.778}, "sites": [["Ca", "4e", 0, 0, 0.1277], ["Pd", "4d", 0, 0.5, 0.25], ["Pd", "4e", 0, 0, 0.4308], ["Al", "4c", 0, 0.5, 0], ["Al", "4e", 0, 0, 0.3115]]}}, "notes_on_the_results": {"notes": ["Another structure of this formula, one from Alexandria in space group P4/nmm, lies 18 meV per atom below the crystal. That structure has a formation energy of −0.804 eV per atom and 18.9 Å³ per atom, and is listed with 10 atoms in its primitive cell. On its own mesh of k-points, that structure's gap is zero in r²SCAN.", "No lower state came from starting with parallel or opposed spins."]}, "run_times": {"relaxation_and_ground_state": ["The learned potential PET-MAD, first guess at the structure, which DFT may not use (10 atoms): 12 s on 4 vCPUs (Intel Xeon).", "r²SCAN single point, 9 runs (10 atoms): from 7 s (243 k-points, light settings) to 31 s (243 k-points, spin-polarised, light settings) on 4 vCPUs, summing to 2.1 min.", "r²SCAN single point, 3 runs (20 atoms, 100 k-points, spin-polarised, light settings): 15 to 17 s each on 16 vCPUs (AMD EPYC), summing to 49 s.", "r²SCAN relaxation, 2 runs (10 atoms): 7 s (243 k-points, 4 steps) and 13 s (512 k-points, 5 steps) on 16 vCPUs.", "r²SCAN single point with band energies (10 atoms, 243 k-points, bands at 127 k-points): 8 s on 16 vCPUs (AMD EPYC).", "Together these used 30 vCPU-minutes."]}}